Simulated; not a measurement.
{"material": "amorphous Ti₀.₆Zr₀.₄O₂ on GaN", "family": "amorphous insulators on GaN and silicon carbide", "design": {"channel": "GaN", "host": "Ti", "guest": "Zr", "share": 0.4, "nitrogen": 0}, "what": "one periodic stack of amorphous Ti₀.₆Zr₀.₄O₂ and GaN(0001), with two interfaces", "formula": "Ga120Ti21Zr14H18N120O79", "method": "Quenched from the melt with the learned potential PET-MAD, and partly relaxed in r²SCAN with the channel's inner planes held. The barriers use this stack's line-up, HSE06 edges for the channel, and dielectric-dependent PBE0 edges for the vibrating glass. The channel is two mirrored halves, whose backs are capped with hydrogen and face each other across a gap.", "check_against_measurements": {"summary": "Barriers for holes were compared with 18 photoemission values from three groups, mostly of simple oxides on GaN. A change of insulator within one group's values was 0.63 eV off, against 1.03 eV for predicting no change, but among the metal oxides alone it was hardly better than predicting no change. Barriers for electrons failed the same check (1.6 eV off, no better than no change), and oxynitrides, the interface's own dipole and the other properties are unchecked.", "properties": {"barrier for holes": {"bar": "missed, with an error in a change of 0.63 eV, where 0.5 was allowed and predicting no change gives 1.03", "least_change_taken_as_resolved": "0.65 eV"}}, "failed": {"barrier for electrons": "an error in a change of 1.63 eV, against a bar of 0.50 and 1.60 for predicting no change"}}, "known_limit": "Against 12 measured cases on GaN and SiC, ten of this method's conduction edges were within about 0.8 eV, as often high as low. MgO's was about 3 eV too low, and that of an oxide of Al and Ti 1.5 eV too high. So a change in the barrier for electrons between insulators was no better than predicting none.", "caveats": ["By our own rule, a cell is partly crystallised if its cations' strongest Bragg peak is over half a perfect crystal's. Glassy ones have 0.15 to 0.4 of it, and some lie between.", "The hybrid's gaps of these glasses can miss those of real films by about 2 eV either way. Silica's is 9.9 eV against a measured 8.9 (Afanas'ev and Stesmans, 2000), and MgO's barriers on GaN are 2.3 eV for holes and 0.1 for electrons, against a measured 1.2 and 2.8 (Supardan and colleagues, 2019)."], "against_photoemission": "This very pair wasn't compared. In the check's TiO₂ on GaN, the insulator's conduction edge over the channel's valence edge is 0.53 eV above one group's measured value, and the barrier for holes is 0.34 eV above one group's measured value. This design may miss by another amount.", "quench_ps": 13.8, "partly_crystallised": false, "strongest_bragg_peak_of_the_cations": 0.246, "barriers_ev": {"electrons": 0.775, "holes": 1.039}, "r2scan_gap_at_one_k_point_ev": 2.409, "largest_force_left_ev_angstrom": 0.117, "structure_from_learned_potential": {"lattice_angstrom": [[9.567, 5.524, 0.0], [-9.567, 5.524, 0.0], [0.0, 0.0, 44.828]], "sites_fractional": [["Ga", 0.9992, 0.5012, 0.6245], ["Ga", 0.1677, 0.8301, 0.6285], ["Ga", 0.0033, 1.0, 0.6234], ["Ga", 0.1663, 0.3321, 0.6249], ["Ga", 0.3347, 0.6611, 0.6247], ["Ga", 0.3346, 0.1689, 0.6279], ["Ga", 0.5008, 0.4953, 0.6252], ["Ga", 0.6685, 0.8327, 0.6259], ["Ga", 0.4962, 0.9933, 0.6266], ["Ga", 0.6657, 0.3268, 0.6238], ["Ga", 0.8377, 0.6716, 0.6281], ["Ga", 0.8305, 0.162, 0.6243], ["N", 0.1682, 0.6655, 0.6116], ["N", 0.3307, 0.9999, 0.6133], ["N", 0.1691, 0.1679, 0.6113], ["N", 0.3341, 0.495, 0.6109], ["N", 0.5018, 0.829, 0.6113], ["N", 0.4989, 0.3297, 0.6108], ["N", 0.6687, 0.6647, 0.6127], ["N", 0.8347, 0.9981, 0.6107], ["N", 0.6629, 0.1575, 0.6108], ["N", 0.8321, 0.502, 0.6124], ["N", 0.0039, 0.8315, 0.6117], ["N", 0.9992, 0.3335, 0.6113], ["Ga", 0.1672, 0.6673, 0.5681], ["Ga", 0.3326, 0.0002, 0.5691], ["Ga", 0.1679, 0.1673, 0.5679], ["Ga", 0.3336, 0.4994, 0.5677], ["Ga", 0.5007, 0.8331, 0.568], ["Ga", 0.499, 0.3324, 0.5678], ["Ga", 0.6674, 0.6666, 0.5686], ["Ga", 0.8332, 0.9996, 0.5675], ["Ga", 0.6656, 0.1647, 0.5676], ["Ga", 0.833, 0.501, 0.5682], ["Ga", 0.0008, 0.8324, 0.5682], ["Ga", 0.0001, 0.3335, 0.5677], ["N", 0.0, 0.5, 0.5537], ["N", 0.1667, 0.8333, 0.5537], ["N", 0.0, 0.0, 0.5537], ["N", 0.1667, 0.3333, 0.5537], ["N", 0.3333, 0.6667, 0.5537], ["N", 0.3333, 0.1667, 0.5537], ["N", 0.5, 0.5, 0.5537], ["N", 0.6667, 0.8333, 0.5537], ["N", 0.5, 0.0, 0.5537], ["N", 0.6667, 0.3333, 0.5537], ["N", 0.8333, 0.6667, 0.5537], ["N", 0.8333, 0.1667, 0.5537], ["Ga", 0.0, 0.5, 0.51], ["Ga", 0.1667, 0.8333, 0.51], ["Ga", 0.0, 0.0, 0.51], ["Ga", 0.1667, 0.3333, 0.51], ["Ga", 0.3333, 0.6667, 0.51], ["Ga", 0.3333, 0.1667, 0.51], ["Ga", 0.5, 0.5, 0.51], ["Ga", 0.6667, 0.8333, 0.51], ["Ga", 0.5, 0.0, 0.51], ["Ga", 0.6667, 0.3333, 0.51], ["Ga", 0.8333, 0.6667, 0.51], ["Ga", 0.8333, 0.1667, 0.51], ["N", 0.1667, 0.6667, 0.4957], ["N", 0.3333, 1.0, 0.4957], ["N", 0.1667, 0.1667, 0.4957], ["N", 0.3333, 0.5, 0.4957], ["N", 0.5, 0.8333, 0.4957], ["N", 0.5, 0.3333, 0.4957], ["N", 0.6667, 0.6667, 0.4957], ["N", 0.8333, 1.0, 0.4957], ["N", 0.6667, 0.1667, 0.4957], ["N", 0.8333, 0.5, 0.4957], ["N", 0.0, 0.8333, 0.4957], ["N", 1.0, 0.3333, 0.4957], ["Ga", 0.1667, 0.6667, 0.4521], ["Ga", 0.3333, 1.0, 0.4521], ["Ga", 0.1667, 0.1667, 0.4521], ["Ga", 0.3333, 0.5, 0.4521], ["Ga", 0.5, 0.8333, 0.4521], ["Ga", 0.5, 0.3333, 0.4521], ["Ga", 0.6667, 0.6667, 0.4521], ["Ga", 0.8333, 1.0, 0.4521], ["Ga", 0.6667, 0.1667, 0.4521], ["Ga", 0.8333, 0.5, 0.4521], ["Ga", 0.0, 0.8333, 0.4521], ["Ga", 1.0, 0.3333, 0.4521], ["N", 0.0, 0.5, 0.4378], ["N", 0.1667, 0.8333, 0.4378], ["N", 0.0, 0.0, 0.4378], ["N", 0.1667, 0.3333, 0.4378], ["N", 0.3333, 0.6667, 0.4378], ["N", 0.3333, 0.1667, 0.4378], ["N", 0.5, 0.5, 0.4378], ["N", 0.6667, 0.8333, 0.4378], ["N", 0.5, 0.0, 0.4378], ["N", 0.6667, 0.3333, 0.4378], ["N", 0.8333, 0.6667, 0.4378], ["N", 0.8333, 0.1667, 0.4378], ["Ga", 0.0, 0.5, 0.3942], ["Ga", 0.1667, 0.8333, 0.3942], ["Ga", 0.0, 0.0, 0.3942], ["Ga", 0.1667, 0.3333, 0.3942], ["Ga", 0.3333, 0.6667, 0.3942], ["Ga", 0.3333, 0.1667, 0.3942], ["Ga", 0.5, 0.5, 0.3942], ["Ga", 0.6667, 0.8333, 0.3942], ["Ga", 0.5, 0.0, 0.3942], ["Ga", 0.6667, 0.3333, 0.3942], ["Ga", 0.8333, 0.6667, 0.3942], ["Ga", 0.8333, 0.1667, 0.3942], ["N", 0.1667, 0.6667, 0.3799], ["N", 0.3333, 1.0, 0.3799], ["N", 0.1667, 0.1667, 0.3799], ["N", 0.3333, 0.5, 0.3799], ["N", 0.5, 0.8333, 0.3799], ["N", 0.5, 0.3333, 0.3799], ["N", 0.6667, 0.6667, 0.3799], ["N", 0.8333, 1.0, 0.3799], ["N", 0.6667, 0.1667, 0.3799], ["N", 0.8333, 0.5, 0.3799], ["N", 0.0, 0.8333, 0.3799], ["N", 1.0, 0.3333, 0.3799], ["H", 0.3333, 1.0, 0.3571], ["H", 0.1667, 0.1667, 0.3571], ["H", 0.3333, 0.5, 0.3571], ["H", 0.5, 0.8333, 0.3571], ["H", 0.6667, 0.6667, 0.3571], ["H", 0.6667, 0.1667, 0.3571], ["H", 0.8333, 0.5, 0.3571], ["H", 0.0, 0.8333, 0.3571], ["H", 1.0, 0.3333, 0.3571], ["Ga", 0.0027, 0.5093, 0.9978], ["Ga", 0.1654, 0.8389, 0.0015], ["Ga", 0.9986, 0.0047, 0.0], ["Ga", 0.1678, 0.3381, 0.9999], ["Ga", 0.3354, 0.6718, 0.9999], ["Ga", 0.3323, 0.1722, 0.0017], ["Ga", 0.4996, 0.5047, 0.0017], ["Ga", 0.6628, 0.8384, 0.9967], ["Ga", 0.5007, 0.008, 0.0024], ["Ga", 0.6639, 0.3363, 0.0009], ["Ga", 0.8355, 0.6745, 0.9989], ["Ga", 0.8328, 0.1741, 0.0013], ["N", 0.1692, 0.6726, 0.014], ["N", 0.3323, 0.0055, 0.0157], ["N", 0.1639, 0.1703, 0.0147], ["N", 0.3325, 0.5041, 0.015], ["N", 0.501, 0.8391, 0.014], ["N", 0.4996, 0.338, 0.0157], ["N", 0.6677, 0.6749, 0.0128], ["N", 0.8299, 0.003, 0.0134], ["N", 0.6683, 0.1733, 0.0156], ["N", 0.8335, 0.5055, 0.013], ["N", 0.9991, 0.8395, 0.0151], ["N", 0.0013, 0.3413, 0.0133], ["Ga", 0.1673, 0.6673, 0.0576], ["Ga", 0.333, 0.0006, 0.0585], ["Ga", 0.1661, 0.167, 0.058], ["Ga", 0.3331, 0.5003, 0.0581], ["Ga", 0.5007, 0.8337, 0.0576], ["Ga", 0.5001, 0.3337, 0.0585], ["Ga", 0.6674, 0.6687, 0.0571], ["Ga", 0.8324, 0.9996, 0.0572], ["Ga", 0.6672, 0.1677, 0.0586], ["Ga", 0.8339, 0.5011, 0.0571], ["Ga", 0.9999, 0.8342, 0.0581], ["Ga", 0.0007, 0.3351, 0.0573], ["N", 0.0, 0.5, 0.0722], ["N", 0.1667, 0.8333, 0.0722], ["N", 0.0, 0.0, 0.0722], ["N", 0.1667, 0.3333, 0.0722], ["N", 0.3333, 0.6667, 0.0722], ["N", 0.3333, 0.1667, 0.0722], ["N", 0.5, 0.5, 0.0722], ["N", 0.6667, 0.8333, 0.0722], ["N", 0.5, 0.0, 0.0722], ["N", 0.6667, 0.3333, 0.0722], ["N", 0.8333, 0.6667, 0.0722], ["N", 0.8333, 0.1667, 0.0722], ["Ga", 0.0, 0.5, 0.1159], ["Ga", 0.1667, 0.8333, 0.1159], ["Ga", 0.0, 0.0, 0.1159], ["Ga", 0.1667, 0.3333, 0.1159], ["Ga", 0.3333, 0.6667, 0.1159], ["Ga", 0.3333, 0.1667, 0.1159], ["Ga", 0.5, 0.5, 0.1159], ["Ga", 0.6667, 0.8333, 0.1159], ["Ga", 0.5, 0.0, 0.1159], ["Ga", 0.6667, 0.3333, 0.1159], ["Ga", 0.8333, 0.6667, 0.1159], ["Ga", 0.8333, 0.1667, 0.1159], ["N", 0.1667, 0.6667, 0.1302], ["N", 0.3333, 1.0, 0.1302], ["N", 0.1667, 0.1667, 0.1302], ["N", 0.3333, 0.5, 0.1302], ["N", 0.5, 0.8333, 0.1302], ["N", 0.5, 0.3333, 0.1302], ["N", 0.6667, 0.6667, 0.1302], ["N", 0.8333, 1.0, 0.1302], ["N", 0.6667, 0.1667, 0.1302], ["N", 0.8333, 0.5, 0.1302], ["N", 0.0, 0.8333, 0.1302], ["N", 1.0, 0.3333, 0.1302], ["Ga", 0.1667, 0.6667, 0.1738], ["Ga", 0.3333, 1.0, 0.1738], ["Ga", 0.1667, 0.1667, 0.1738], ["Ga", 0.3333, 0.5, 0.1738], ["Ga", 0.5, 0.8333, 0.1738], ["Ga", 0.5, 0.3333, 0.1738], ["Ga", 0.6667, 0.6667, 0.1738], ["Ga", 0.8333, 1.0, 0.1738], ["Ga", 0.6667, 0.1667, 0.1738], ["Ga", 0.8333, 0.5, 0.1738], ["Ga", 0.0, 0.8333, 0.1738], ["Ga", 1.0, 0.3333, 0.1738], ["N", 0.0, 0.5, 0.1881], ["N", 0.1667, 0.8333, 0.1881], ["N", 0.0, 0.0, 0.1881], ["N", 0.1667, 0.3333, 0.1881], ["N", 0.3333, 0.6667, 0.1881], ["N", 0.3333, 0.1667, 0.1881], ["N", 0.5, 0.5, 0.1881], ["N", 0.6667, 0.8333, 0.1881], ["N", 0.5, 0.0, 0.1881], ["N", 0.6667, 0.3333, 0.1881], ["N", 0.8333, 0.6667, 0.1881], ["N", 0.8333, 0.1667, 0.1881], ["Ga", 0.0, 0.5, 0.2317], ["Ga", 0.1667, 0.8333, 0.2317], ["Ga", 0.0, 0.0, 0.2317], ["Ga", 0.1667, 0.3333, 0.2317], ["Ga", 0.3333, 0.6667, 0.2317], ["Ga", 0.3333, 0.1667, 0.2317], ["Ga", 0.5, 0.5, 0.2317], ["Ga", 0.6667, 0.8333, 0.2317], ["Ga", 0.5, 0.0, 0.2317], ["Ga", 0.6667, 0.3333, 0.2317], ["Ga", 0.8333, 0.6667, 0.2317], ["Ga", 0.8333, 0.1667, 0.2317], ["N", 0.1667, 0.6667, 0.246], ["N", 0.3333, 1.0, 0.246], ["N", 0.1667, 0.1667, 0.246], ["N", 0.3333, 0.5, 0.246], ["N", 0.5, 0.8333, 0.246], ["N", 0.5, 0.3333, 0.246], ["N", 0.6667, 0.6667, 0.246], ["N", 0.8333, 1.0, 0.246], ["N", 0.6667, 0.1667, 0.246], ["N", 0.8333, 0.5, 0.246], ["N", 0.0, 0.8333, 0.246], ["N", 1.0, 0.3333, 0.246], ["H", 0.3333, 1.0, 0.2688], ["H", 0.1667, 0.1667, 0.2688], ["H", 0.3333, 0.5, 0.2688], ["H", 0.5, 0.8333, 0.2688], ["H", 0.6667, 0.6667, 0.2688], ["H", 0.6667, 0.1667, 0.2688], ["H", 0.8333, 0.5, 0.2688], ["H", 0.0, 0.8333, 0.2688], ["H", 1.0, 0.3333, 0.2688], ["O", 0.4438, 0.9242, 0.6646], ["O", 0.1536, 0.1783, 0.8791], ["O", 0.9779, 0.4834, 0.667], ["O", 0.1591, 0.7835, 0.6694], ["O", 0.7368, 0.4718, 0.8293], ["Ti", 0.9842, 0.3267, 0.681], ["O", 0.4027, 0.2418, 0.8572], ["O", 0.468, 0.6505, 0.9089], ["O", 0.4913, 0.0293, 0.9622], ["O", 0.4616, 0.7613, 0.772], ["O", 0.1571, 0.647, 0.715], ["O", 0.131, 0.9429, 0.8634], ["O", 0.3834, 0.8836, 0.7241], ["O", 0.7878, 0.9703, 0.7814], ["O", 0.3228, 0.1894, 0.6694], ["O", 0.8783, 0.765, 0.8484], ["Zr", 0.6823, 0.2333, 0.9239], ["Zr", 0.556, 0.3457, 0.6932], ["Zr", 0.5995, 0.3757, 0.866], ["O", 0.5622, 0.9665, 0.8169], ["O", 0.6633, 0.8692, 0.9544], ["O", 0.4501, 0.1462, 0.9137], ["O", 0.3317, 0.1821, 0.9603], ["Zr", 0.6223, 0.0469, 0.8583], ["O", 0.9347, 0.2787, 0.7809], ["Zr", 0.9618, 0.0046, 0.8706], ["O", 0.6268, 0.4122, 0.9094], ["O", 0.5901, 0.5556, 0.8578], ["Ti", 0.1272, 0.5787, 0.8323], ["O", 0.1798, 0.5095, 0.9146], ["Ti", 0.0311, 0.5425, 0.9184], ["O", 0.2024, 0.5065, 0.7613], ["O", 0.8473, 0.1768, 0.6653], ["O", 0.8935, 0.8734, 0.9061], ["O", 0.8722, 0.3823, 0.9136], ["O", 0.8769, 0.7177, 0.67], ["O", 0.0227, 0.7158, 0.9067], ["Ti", 0.3247, 0.7832, 0.6873], ["O", 0.183, 0.3428, 0.9587], ["O", 0.4672, 0.1933, 0.7226], ["O", 0.9891, 0.025, 0.9583], ["Zr", 0.8117, 0.3806, 0.7963], ["O", 0.705, 0.8438, 0.6667], ["Ti", 0.8224, 0.038, 0.9382], ["Zr", 0.1548, 0.1354, 0.6961], ["O", 0.1499, 0.3302, 0.6674], ["O", 0.5274, 0.4913, 0.7234], ["O", 0.9564, 0.129, 0.9096], ["O", 0.0146, 0.0009, 0.6646], ["Zr", 0.3339, 0.0212, 0.7425], ["O", 0.1133, 0.7502, 0.8259], ["O", 0.1671, 0.8724, 0.961], ["Ti", 0.725, 0.645, 0.8263], ["Zr", 0.7167, 0.5671, 0.7445], ["Ti", 0.0339, 0.7538, 0.8618], ["O", 0.3614, 0.8556, 0.9196], ["O", 0.6367, 0.2886, 0.6628], ["Zr", 0.1574, 0.1827, 0.9283], ["O", 0.4977, 0.4923, 0.9607], ["O", 0.7708, 0.2209, 0.8251], ["O", 0.2245, 0.8031, 0.7684], ["Ti", 0.9954, 0.8331, 0.9331], ["O", 0.0261, 0.5504, 0.9581], ["O", 0.2229, 0.3228, 0.7205], ["O", 0.1881, 0.0155, 0.917], ["O", 0.3095, 0.6535, 0.8347], ["O", 0.3114, 0.4557, 0.8655], ["O", 0.3181, 0.095, 0.7824], ["O", 0.9532, 0.6721, 0.745], ["O", 0.4923, 0.4752, 0.6666], ["Ti", 0.2074, 0.3035, 0.8459], ["O", 0.1619, 0.9943, 0.7229], ["Ti", 0.3198, 0.0755, 0.8778], ["O", 0.0657, 0.3551, 0.8342], ["O", 0.8185, 0.0476, 0.852], ["Ti", 0.0854, 0.33, 0.7512], ["Ti", 0.1822, 0.1265, 0.7944], ["O", 0.9416, 0.0326, 0.7144], ["Zr", 0.914, 0.9382, 0.7551], ["O", 0.3454, 0.3536, 0.917], ["Ti", 0.0545, 0.7416, 0.7814], ["Ti", 0.3375, 0.9908, 0.9403], ["Zr", 0.9849, 0.6342, 0.6983], ["Ti", 0.5115, 0.8334, 0.9212], ["O", 0.6129, 0.7389, 0.8244], ["O", 0.4053, 0.6726, 0.7171], ["O", 0.6973, 0.3968, 0.7665], ["Zr", 0.4658, 0.6519, 0.8606], ["O", 0.6638, 0.233, 0.8764], ["O", 0.041, 0.9066, 0.7841], ["O", 0.2861, 0.3017, 0.81], ["O", 0.369, 0.6651, 0.9596], ["O", 0.7659, 0.4901, 0.7074], ["O", 0.4106, 0.0003, 0.8631], ["Ti", 0.3215, 0.5146, 0.9346], ["Ti", 0.4881, 0.3492, 0.9392], ["O", 0.0443, 0.1056, 0.8265], ["O", 0.7922, 0.7759, 0.726], ["Ti", 0.9191, 0.188, 0.8179], ["O", 0.633, 0.3186, 0.9603], ["O", 0.9753, 0.3297, 0.7211], ["Zr", 0.3689, 0.5006, 0.6971], ["O", 0.5433, 0.85, 0.8776], ["O", 0.0809, 0.1553, 0.7652], ["O", 0.8194, 0.1753, 0.9595], ["O", 0.6713, 0.0377, 0.9132], ["O", 0.0009, 0.5471, 0.7963], ["Ti", 0.3073, 0.6968, 0.7482], ["O", 0.8697, 0.7202, 0.9592], ["Ti", 0.6057, 0.8595, 0.7964], ["O", 0.0511, 0.5802, 0.8674], ["O", 0.7611, 0.6716, 0.7862], ["O", 0.3272, 0.6311, 0.6655], ["Ti", 0.8479, 0.8649, 0.6872]]}, "structure_after_r2scan": {"lattice_angstrom": [[9.567, 5.524, 0.0], [-9.567, 5.524, 0.0], [0.0, 0.0, 44.828]], "sites_fractional": [["Ga", 0.999, 0.4993, 0.6246], ["Ga", 0.1673, 0.8278, 0.6286], ["Ga", 0.0031, 0.9984, 0.6238], ["Ga", 0.1668, 0.3316, 0.625], ["Ga", 0.3351, 0.66, 0.6247], ["Ga", 0.3344, 0.1676, 0.6281], ["Ga", 0.5008, 0.4942, 0.6252], ["Ga", 0.6686, 0.8317, 0.6259], ["Ga", 0.4957, 0.9918, 0.627], ["Ga", 0.6656, 0.3257, 0.6236], ["Ga", 0.8375, 0.6701, 0.628], ["Ga", 0.831, 0.1608, 0.6244], ["N", 0.1682, 0.6638, 0.6116], ["N", 0.3304, 0.9983, 0.6134], ["N", 0.1688, 0.1669, 0.6115], ["N", 0.3344, 0.4941, 0.6108], ["N", 0.5019, 0.8281, 0.6113], ["N", 0.4987, 0.3284, 0.6108], ["N", 0.6689, 0.6638, 0.6127], ["N", 0.835, 0.9969, 0.6108], ["N", 0.6632, 0.156, 0.6109], ["N", 0.8324, 0.5008, 0.6124], ["N", 0.0039, 0.8304, 0.6118], ["N", 0.9994, 0.3323, 0.6113], ["Ga", 0.1671, 0.6671, 0.5682], ["Ga", 0.3325, 0.0, 0.5692], ["Ga", 0.1678, 0.1671, 0.5681], ["Ga", 0.3336, 0.4993, 0.5677], ["Ga", 0.5007, 0.8332, 0.5681], ["Ga", 0.4988, 0.3322, 0.5679], ["Ga", 0.6674, 0.6664, 0.5686], ["Ga", 0.8333, 0.9995, 0.5676], ["Ga", 0.6656, 0.1643, 0.5678], ["Ga", 0.8331, 0.501, 0.5683], ["Ga", 0.0009, 0.8323, 0.5683], ["Ga", 0.0002, 0.3334, 0.5678], ["N", 0.0, 0.5, 0.5537], ["N", 0.1667, 0.8333, 0.5537], ["N", 0.0, 0.0, 0.5537], ["N", 0.1667, 0.3333, 0.5537], ["N", 0.3333, 0.6667, 0.5537], ["N", 0.3333, 0.1667, 0.5537], ["N", 0.5, 0.5, 0.5537], ["N", 0.6667, 0.8333, 0.5537], ["N", 0.5, 0.0, 0.5537], ["N", 0.6667, 0.3333, 0.5537], ["N", 0.8333, 0.6667, 0.5537], ["N", 0.8333, 0.1667, 0.5537], ["Ga", 0.0, 0.5, 0.51], ["Ga", 0.1667, 0.8333, 0.51], ["Ga", 0.0, 0.0, 0.51], ["Ga", 0.1667, 0.3333, 0.51], ["Ga", 0.3333, 0.6667, 0.51], ["Ga", 0.3333, 0.1667, 0.51], ["Ga", 0.5, 0.5, 0.51], ["Ga", 0.6667, 0.8333, 0.51], ["Ga", 0.5, 0.0, 0.51], ["Ga", 0.6667, 0.3333, 0.51], ["Ga", 0.8333, 0.6667, 0.51], ["Ga", 0.8333, 0.1667, 0.51], ["N", 0.1667, 0.6667, 0.4957], ["N", 0.3333, 1.0, 0.4957], ["N", 0.1667, 0.1667, 0.4957], ["N", 0.3333, 0.5, 0.4957], ["N", 0.5, 0.8333, 0.4957], ["N", 0.5, 0.3333, 0.4957], ["N", 0.6667, 0.6667, 0.4957], ["N", 0.8333, 1.0, 0.4957], ["N", 0.6667, 0.1667, 0.4957], ["N", 0.8333, 0.5, 0.4957], ["N", 0.0, 0.8333, 0.4957], ["N", 1.0, 0.3333, 0.4957], ["Ga", 0.1667, 0.6667, 0.4521], ["Ga", 0.3333, 1.0, 0.4521], ["Ga", 0.1667, 0.1667, 0.4521], ["Ga", 0.3333, 0.5, 0.4521], ["Ga", 0.5, 0.8333, 0.4521], ["Ga", 0.5, 0.3333, 0.4521], ["Ga", 0.6667, 0.6667, 0.4521], ["Ga", 0.8333, 1.0, 0.4521], ["Ga", 0.6667, 0.1667, 0.4521], ["Ga", 0.8333, 0.5, 0.4521], ["Ga", 0.0, 0.8333, 0.4521], ["Ga", 1.0, 0.3333, 0.4521], ["N", 0.0, 0.5, 0.4378], ["N", 0.1667, 0.8333, 0.4378], ["N", 0.0, 0.0, 0.4378], ["N", 0.1667, 0.3333, 0.4378], ["N", 0.3333, 0.6667, 0.4378], ["N", 0.3333, 0.1667, 0.4378], ["N", 0.5, 0.5, 0.4378], ["N", 0.6667, 0.8333, 0.4378], ["N", 0.5, 0.0, 0.4378], ["N", 0.6667, 0.3333, 0.4378], ["N", 0.8333, 0.6667, 0.4378], ["N", 0.8333, 0.1667, 0.4378], ["Ga", 0.0, 0.5, 0.3942], ["Ga", 0.1667, 0.8333, 0.3942], ["Ga", 0.0, 0.0, 0.3942], ["Ga", 0.1667, 0.3333, 0.3942], ["Ga", 0.3333, 0.6667, 0.3942], ["Ga", 0.3333, 0.1667, 0.3942], ["Ga", 0.5, 0.5, 0.3942], ["Ga", 0.6667, 0.8333, 0.3942], ["Ga", 0.5, 0.0, 0.3942], ["Ga", 0.6667, 0.3333, 0.3942], ["Ga", 0.8333, 0.6667, 0.3942], ["Ga", 0.8333, 0.1667, 0.3942], ["N", 0.1667, 0.6667, 0.3799], ["N", 0.3333, 1.0, 0.3799], ["N", 0.1667, 0.1667, 0.3799], ["N", 0.3333, 0.5, 0.3799], ["N", 0.5, 0.8333, 0.3799], ["N", 0.5, 0.3333, 0.3799], ["N", 0.6667, 0.6667, 0.3799], ["N", 0.8333, 1.0, 0.3799], ["N", 0.6667, 0.1667, 0.3799], ["N", 0.8333, 0.5, 0.3799], ["N", 0.0, 0.8333, 0.3799], ["N", 1.0, 0.3333, 0.3799], ["H", 0.3333, 1.0, 0.3571], ["H", 0.1667, 0.1667, 0.3571], ["H", 0.3333, 0.5, 0.3571], ["H", 0.5, 0.8333, 0.3571], ["H", 0.6667, 0.6667, 0.3571], ["H", 0.6667, 0.1667, 0.3571], ["H", 0.8333, 0.5, 0.3571], ["H", 0.0, 0.8333, 0.3571], ["H", 1.0, 0.3333, 0.3571], ["Ga", 0.0027, 0.5074, 0.9982], ["Ga", 0.1654, 0.837, 0.0016], ["Ga", 0.9984, 0.0026, 0.9999], ["Ga", 0.1669, 0.3354, 0.9998], ["Ga", 0.3357, 0.6695, 0.9995], ["Ga", 0.3319, 0.1701, 0.0015], ["Ga", 0.4992, 0.5023, 0.0013], ["Ga", 0.6631, 0.8365, 0.9971], ["Ga", 0.5009, 0.0064, 0.0022], ["Ga", 0.6635, 0.3347, 0.0007], ["Ga", 0.8354, 0.6723, 0.999], ["Ga", 0.8323, 0.1723, 0.0013], ["N", 0.1699, 0.6711, 0.014], ["N", 0.3327, 0.0039, 0.0156], ["N", 0.1638, 0.1682, 0.0147], ["N", 0.3322, 0.502, 0.0147], ["N", 0.5009, 0.8373, 0.0138], ["N", 0.4991, 0.3362, 0.0156], ["N", 0.6674, 0.6726, 0.0128], ["N", 0.8301, 0.0017, 0.0134], ["N", 0.6679, 0.1718, 0.0155], ["N", 0.8334, 0.5035, 0.013], ["N", 0.9991, 0.8378, 0.015], ["N", 0.001, 0.3391, 0.0134], ["Ga", 0.1674, 0.667, 0.0576], ["Ga", 0.333, 0.0005, 0.0585], ["Ga", 0.1661, 0.1668, 0.058], ["Ga", 0.3329, 0.5001, 0.0579], ["Ga", 0.5004, 0.8334, 0.0575], ["Ga", 0.4999, 0.3336, 0.0584], ["Ga", 0.6673, 0.6682, 0.0571], ["Ga", 0.8324, 0.9995, 0.0573], ["Ga", 0.667, 0.1676, 0.0585], ["Ga", 0.8337, 0.5008, 0.0571], ["Ga", 0.9998, 0.8341, 0.0581], ["Ga", 0.0006, 0.3348, 0.0574], ["N", 0.0, 0.5, 0.0722], ["N", 0.1667, 0.8333, 0.0722], ["N", 0.0, 0.0, 0.0722], ["N", 0.1667, 0.3333, 0.0722], ["N", 0.3333, 0.6667, 0.0722], ["N", 0.3333, 0.1667, 0.0722], ["N", 0.5, 0.5, 0.0722], ["N", 0.6667, 0.8333, 0.0722], ["N", 0.5, 0.0, 0.0722], ["N", 0.6667, 0.3333, 0.0722], ["N", 0.8333, 0.6667, 0.0722], ["N", 0.8333, 0.1667, 0.0722], ["Ga", 0.0, 0.5, 0.1159], ["Ga", 0.1667, 0.8333, 0.1159], ["Ga", 0.0, 0.0, 0.1159], ["Ga", 0.1667, 0.3333, 0.1159], ["Ga", 0.3333, 0.6667, 0.1159], ["Ga", 0.3333, 0.1667, 0.1159], ["Ga", 0.5, 0.5, 0.1159], ["Ga", 0.6667, 0.8333, 0.1159], ["Ga", 0.5, 0.0, 0.1159], ["Ga", 0.6667, 0.3333, 0.1159], ["Ga", 0.8333, 0.6667, 0.1159], ["Ga", 0.8333, 0.1667, 0.1159], ["N", 0.1667, 0.6667, 0.1302], ["N", 0.3333, 1.0, 0.1302], ["N", 0.1667, 0.1667, 0.1302], ["N", 0.3333, 0.5, 0.1302], ["N", 0.5, 0.8333, 0.1302], ["N", 0.5, 0.3333, 0.1302], ["N", 0.6667, 0.6667, 0.1302], ["N", 0.8333, 1.0, 0.1302], ["N", 0.6667, 0.1667, 0.1302], ["N", 0.8333, 0.5, 0.1302], ["N", 0.0, 0.8333, 0.1302], ["N", 1.0, 0.3333, 0.1302], ["Ga", 0.1667, 0.6667, 0.1738], ["Ga", 0.3333, 1.0, 0.1738], ["Ga", 0.1667, 0.1667, 0.1738], ["Ga", 0.3333, 0.5, 0.1738], ["Ga", 0.5, 0.8333, 0.1738], ["Ga", 0.5, 0.3333, 0.1738], ["Ga", 0.6667, 0.6667, 0.1738], ["Ga", 0.8333, 1.0, 0.1738], ["Ga", 0.6667, 0.1667, 0.1738], ["Ga", 0.8333, 0.5, 0.1738], ["Ga", 0.0, 0.8333, 0.1738], ["Ga", 1.0, 0.3333, 0.1738], ["N", 0.0, 0.5, 0.1881], ["N", 0.1667, 0.8333, 0.1881], ["N", 0.0, 0.0, 0.1881], ["N", 0.1667, 0.3333, 0.1881], ["N", 0.3333, 0.6667, 0.1881], ["N", 0.3333, 0.1667, 0.1881], ["N", 0.5, 0.5, 0.1881], ["N", 0.6667, 0.8333, 0.1881], ["N", 0.5, 0.0, 0.1881], ["N", 0.6667, 0.3333, 0.1881], ["N", 0.8333, 0.6667, 0.1881], ["N", 0.8333, 0.1667, 0.1881], ["Ga", 0.0, 0.5, 0.2317], ["Ga", 0.1667, 0.8333, 0.2317], ["Ga", 0.0, 0.0, 0.2317], ["Ga", 0.1667, 0.3333, 0.2317], ["Ga", 0.3333, 0.6667, 0.2317], ["Ga", 0.3333, 0.1667, 0.2317], ["Ga", 0.5, 0.5, 0.2317], ["Ga", 0.6667, 0.8333, 0.2317], ["Ga", 0.5, 0.0, 0.2317], ["Ga", 0.6667, 0.3333, 0.2317], ["Ga", 0.8333, 0.6667, 0.2317], ["Ga", 0.8333, 0.1667, 0.2317], ["N", 0.1667, 0.6667, 0.246], ["N", 0.3333, 1.0, 0.246], ["N", 0.1667, 0.1667, 0.246], ["N", 0.3333, 0.5, 0.246], ["N", 0.5, 0.8333, 0.246], ["N", 0.5, 0.3333, 0.246], ["N", 0.6667, 0.6667, 0.246], ["N", 0.8333, 1.0, 0.246], ["N", 0.6667, 0.1667, 0.246], ["N", 0.8333, 0.5, 0.246], ["N", 0.0, 0.8333, 0.246], ["N", 1.0, 0.3333, 0.246], ["H", 0.3333, 1.0, 0.2688], ["H", 0.1667, 0.1667, 0.2688], ["H", 0.3333, 0.5, 0.2688], ["H", 0.5, 0.8333, 0.2688], ["H", 0.6667, 0.6667, 0.2688], ["H", 0.6667, 0.1667, 0.2688], ["H", 0.8333, 0.5, 0.2688], ["H", 0.0, 0.8333, 0.2688], ["H", 1.0, 0.3333, 0.2688], ["O", 0.4406, 0.9191, 0.6646], ["O", 0.15, 0.165, 0.8791], ["O", 0.9766, 0.4789, 0.6669], ["O", 0.1559, 0.7777, 0.6693], ["O", 0.7334, 0.4613, 0.8288], ["Ti", 0.9848, 0.324, 0.6814], ["O", 0.3996, 0.2284, 0.8568], ["O", 0.4618, 0.637, 0.909], ["O", 0.4945, 0.0269, 0.9618], ["O", 0.4605, 0.7541, 0.772], ["O", 0.1547, 0.6399, 0.7148], ["O", 0.1288, 0.9296, 0.8631], ["O", 0.3824, 0.8732, 0.7241], ["O", 0.7852, 0.9639, 0.7828], ["O", 0.3216, 0.1861, 0.6696], ["O", 0.8748, 0.7545, 0.8482], ["Zr", 0.6781, 0.2239, 0.9245], ["Zr", 0.5526, 0.3377, 0.6931], ["Zr", 0.5962, 0.3631, 0.8656], ["O", 0.5547, 0.9522, 0.818], ["O", 0.6625, 0.8624, 0.9547], ["O", 0.4479, 0.1385, 0.9138], ["O", 0.3294, 0.1749, 0.9601], ["Zr", 0.6207, 0.0353, 0.8592], ["O", 0.9324, 0.2667, 0.7809], ["Zr", 0.9575, 0.9911, 0.8705], ["O", 0.622, 0.4025, 0.909], ["O", 0.5859, 0.5427, 0.8573], ["Ti", 0.1215, 0.5653, 0.8321], ["O", 0.1761, 0.4987, 0.9142], ["Ti", 0.0284, 0.5318, 0.9188], ["O", 0.2004, 0.4967, 0.7614], ["O", 0.8497, 0.1736, 0.6653], ["O", 0.8948, 0.8594, 0.9056], ["O", 0.8679, 0.3734, 0.9142], ["O", 0.8745, 0.7137, 0.6698], ["O", 0.0237, 0.7049, 0.9067], ["Ti", 0.3221, 0.7762, 0.6872], ["O", 0.179, 0.3329, 0.9587], ["O", 0.473, 0.1842, 0.7224], ["O", 0.9877, 0.0169, 0.9582], ["Zr", 0.8074, 0.3678, 0.7961], ["O", 0.7031, 0.8409, 0.6667], ["Ti", 0.8183, 0.0319, 0.9383], ["Zr", 0.1518, 0.1252, 0.6968], ["O", 0.1521, 0.3323, 0.6674], ["O", 0.5212, 0.4784, 0.7233], ["O", 0.9519, 0.1152, 0.9093], ["O", 0.0112, 0.9972, 0.6648], ["Zr", 0.3387, 0.0143, 0.7425], ["O", 0.107, 0.7359, 0.8257], ["O", 0.1669, 0.8663, 0.9611], ["Ti", 0.7209, 0.6341, 0.8262], ["Zr", 0.7113, 0.5579, 0.7444], ["Ti", 0.0294, 0.7403, 0.8618], ["O", 0.3605, 0.8478, 0.9198], ["O", 0.6355, 0.2849, 0.6624], ["Zr", 0.1533, 0.1715, 0.9284], ["O", 0.4912, 0.4843, 0.9604], ["O", 0.7653, 0.2057, 0.8247], ["O", 0.2213, 0.791, 0.7681], ["Ti", 0.9951, 0.8216, 0.9331], ["O", 0.0277, 0.5433, 0.9583], ["O", 0.219, 0.3125, 0.7206], ["O", 0.1875, 0.0062, 0.9169], ["O", 0.3039, 0.642, 0.8355], ["O", 0.3089, 0.442, 0.865], ["O", 0.3164, 0.0846, 0.7822], ["O", 0.9503, 0.6664, 0.7448], ["O", 0.4903, 0.4711, 0.6663], ["Ti", 0.2012, 0.2901, 0.8459], ["O", 0.1696, 0.9877, 0.7219], ["Ti", 0.3158, 0.0629, 0.8778], ["O", 0.0604, 0.3409, 0.8339], ["O", 0.8136, 0.0332, 0.8519], ["Ti", 0.0839, 0.3193, 0.7516], ["Ti", 0.1783, 0.1126, 0.7944], ["O", 0.9409, 0.0204, 0.7153], ["Zr", 0.9061, 0.9244, 0.7563], ["O", 0.3401, 0.344, 0.9169], ["Ti", 0.0513, 0.7296, 0.7811], ["Ti", 0.3372, 0.9835, 0.9403], ["Zr", 0.9834, 0.6296, 0.6983], ["Ti", 0.5073, 0.8204, 0.9222], ["O", 0.607, 0.7266, 0.8248], ["O", 0.402, 0.6624, 0.7171], ["O", 0.6973, 0.3897, 0.7662], ["Zr", 0.4611, 0.6399, 0.861], ["O", 0.6617, 0.2223, 0.8767], ["O", 0.0369, 0.8945, 0.7839], ["O", 0.2789, 0.2878, 0.8098], ["O", 0.3689, 0.6598, 0.9592], ["O", 0.7635, 0.4861, 0.707], ["O", 0.4084, 0.9876, 0.8641], ["Ti", 0.3174, 0.5037, 0.9349], ["Ti", 0.485, 0.3421, 0.9388], ["O", 0.0389, 0.091, 0.8263], ["O", 0.7852, 0.7662, 0.726], ["Ti", 0.9135, 0.1726, 0.8176], ["O", 0.6311, 0.315, 0.9602], ["O", 0.9759, 0.3234, 0.7214], ["Zr", 0.3638, 0.4913, 0.6968], ["O", 0.5416, 0.8381, 0.8787], ["O", 0.0778, 0.1415, 0.765], ["O", 0.8171, 0.1702, 0.9595], ["O", 0.6704, 0.0295, 0.9133], ["O", 0.9961, 0.534, 0.7955], ["Ti", 0.3057, 0.6871, 0.7482], ["O", 0.8685, 0.7093, 0.9591], ["Ti", 0.6018, 0.8495, 0.7973], ["O", 0.0424, 0.5651, 0.8668], ["O", 0.755, 0.6651, 0.7858], ["O", 0.3263, 0.627, 0.6652], ["Ti", 0.8438, 0.8574, 0.6875]]}, "definitions": "The barrier for holes is the channel's valence edge less the insulator's, and that for electrons is the insulator's conduction edge less the channel's. By our own rule, the glass's valence edge passes over one filled level for every 20 anions, which in oxides usually puts it 0.2 to 0.7 eV under the highest, and with nitrogen can put it further. Its conduction edge passes over up to as many empty levels that are spread over fewer than ten atoms.", "run_times": ["r²SCAN and HSE06 on the channel's crystal (4 atoms): 11 s on 16 vCPUs (Intel Xeon).", "melt, quench and vibrations of the glass with PET-MAD, 6 runs (105 atoms): 2,243 to 2,755 s each on 4 vCPUs (AMD EPYC).", "r²SCAN relaxation of the glass in the DFT code, 6 runs (105 atoms): 144 to 437 s each on 16 vCPUs (AMD EPYC, Intel Xeon).", "levels of the glass in the DFT code, once with HSE06 and twice with dielectric-dependent PBE0, 6 runs (105 atoms): 324 to 544 s each on 16 vCPUs (AMD EPYC, Intel Xeon).", "melt and quench of the insulator on the channel with PET-MAD, 10 runs (282 atoms): 797 to 4,370 s each on 16 vCPUs (AMD EPYC, Intel Xeon).", "r²SCAN relaxation of the stack in the DFT code, 10 runs (372 atoms): 378 to 1,005 s each on 16 vCPUs (AMD EPYC, Intel Xeon)."]}